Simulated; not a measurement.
{"formula": "YP3O9", "space_group": "P2_1/m", "property": "surface energy and band edges", "of": {"face": "(0 0 1)", "termination": "YO, with O at 0.43 Å and P at 0.96 Å beneath it as cut"}, "method": {"name": "r²SCAN on a slab, with HSE06 for the band edges that are marked so", "program": "dft", "known_error": "In our tests on ten faces, ionisation energies were on average 0.4 eV off in HSE06 and 0.8 in r²SCAN, and up to 1.1 and 1.7 too low (MgO), and seven faces' affinities 0.3 and 0.4 eV off on average, and up to 0.9 and 1.2; the surface energy is untested."}, "notes": ["The band edges are the crystal's own, and leave out the face's states in the gap.", "The cut breaks 5.9 Y–O (2.24 Å) bonds per nm², for the two new faces together.", "The slab is bare and stoichiometric. A learned potential (PET-OMat) chose its cut and starting positions, from which r²SCAN relaxed it, with its middle held. A reconstruction may have been missed.", "The remaining notes are on the crystal's structure and ground state.", "The gap in r²SCAN is typically 20 to 30% too narrow, by our tests."], "caution": "Some of these results are doubtful; see the notes after them.", "values": {"surface_energy_J_per_m2": 0.82, "ionisation_energy_eV": 6.96, "electron_affinity_eV": 0.33, "ionisation_energy_hse06_eV": 7.79, "electron_affinity_hse06_eV": 0.0, "gap_at_face_eV": 4.72, "filled_surface_states_above_valence_top_eV": 0.72, "empty_surface_states_below_conduction_bottom_eV": 1.19, "tensile_surface_stress_averaged_over_directions_N_per_m": -0.1, "outer_atoms_move_out_from_slab_middle_A": {"Y": -0.32, "O": -0.05}}, "structure": {"cell": {"a": 7.008, "b": 9.714, "c": 11.047, "beta": 91.86}, "sites": [["Y", "2e", 0.1731, 0.25, 0.4633], ["Y", "2e", 0.3117, 0.25, 0.9815], ["P", "2e", 0.6851, 0.25, 0.3727], ["P", "2e", 0.8224, 0.25, 0.8949], ["P", "4f", 0.2663, 0.0102, 0.2326], ["P", "4f", 0.3271, 0.0339, 0.716], ["O", "2e", 0.4904, 0.25, 0.4228], ["O", "2e", 0.626, 0.25, 0.9424], ["O", "2e", 0.8524, 0.25, 0.4595], ["O", "2e", 0.989, 0.25, 0.9816], ["O", "4f", 0.1492, 0.0864, 0.32], ["O", "4f", 0.151, 0.6251, 0.1974], ["O", "4f", 0.2292, 0.0911, 0.6057], ["O", "4f", 0.2804, 0.0902, 0.8363], ["O", "4f", 0.2959, 0.6279, 0.723], ["O", "4f", 0.3279, 0.0839, 0.122], ["O", "4f", 0.449, 0.5503, 0.3052]], "relaxed_in": "r²SCAN", "starting_structure": "a measured one from the Crystallography Open Database", "slab": {"atoms": 104, "thickness_A": 22.1, "surface_cell": {"a": 7.01, "b": 9.71, "gamma": 90.0}}}, "ground_state": {"method": "r²SCAN", "program": "dft", "energy_above_hull_meV_per_atom": 0, "magnetic_order": "none"}, "notes_on_the_results": {"notes": ["The gap is wider than any in our tests, so the band edges may be off by more than in those.", "Another cut of this face gives 0.84 J/m²."]}, "run_times": {"this_property": ["The learned potential PET-OMat, first guess at the structure, which DFT may not use (52 atoms): 16 s on 4 vCPUs (AMD EPYC).", "The learned potential PET-OMat, screening and relaxations of candidate slabs, 4 runs: from 4.7 min (at most 128 atoms, 1 face) to 31 min (at most 200 atoms, 6 faces) on 16 vCPUs, summing to 62 min.", "r²SCAN relaxation in a fixed cell, 10 runs (cell with vacuum): from 25 s (52 atoms, 6 k-points, 6 steps) to 2.0 min (156 atoms, 4 k-points, 10 steps) on 16 vCPUs (AMD EPYC), summing to 12 min.", "r²SCAN single point, 16 runs: from 13 s (52 atoms, 24 k-points) to 82 s (156 atoms, 6 k-points, cell with vacuum) on 16 vCPUs, summing to 9.2 min.", "r²SCAN single point, 2 runs (52 atoms, 4 k-points, cell with vacuum): 31 to 32 s each on 4 vCPUs (AMD EPYC).", "r²SCAN single point with band energies, 6 runs: from 9 s (52 atoms, 12 k-points, bands at 1 k-point) to 2.5 min (156 atoms, 6 k-points, bands at 12 k-points, cell with vacuum) on 16 vCPUs (AMD EPYC), summing to 8.9 min.", "HSE06 single point with band energies (52 atoms, 12 k-points, bands at 1 k-point): 28 s on 32 vCPUs (AMD EPYC).", "HSE06 single point, 5 runs (cell with vacuum): from 56 s (52 atoms, 4 k-points) to 3.2 min (104 atoms, 4 k-points) on 16 vCPUs (AMD EPYC), summing to 8.5 min.", "Together these used 27 vCPU-hours.", "These runs were for 5 cuts of its faces together."]}}